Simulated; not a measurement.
{"formula": "La3Mn2Sb3O14", "space_group": "R-3m", "property": "vacancy", "of": {"defect": "Mn vacancy", "site": ["Mn", "3a", 0, 0, 0], "charge": 0}, "method": {"name": "r²SCAN+U (U = 1.7 eV on Mn) supercell, relaxed in a fixed cell", "program": "dft", "known_error": ""}, "notes": ["It is in a ferrimagnetic supercell of 88 atoms that repeats every 10.6 Å.", "With a U, the energy of elemental Mn has a shift that is fitted to measured formation enthalpies.", "In the compound the chemical potential of Mn is at most its element's, and wherever it is lower, the vacancy costs less by as much.", "Only the neutral defect was calculated, though in a crystal with a gap a charged one may cost less.", "An element's sites are numbered in the order in which the structure lists them.", "The values leave out spin–orbit coupling.", "The remaining notes are on the crystal's structure and ground state.", "In our tests on oxides of divalent Mn or Ni, the gap in r²SCAN with a U was mostly too narrow, by up to 1.8 eV.", "r²SCAN+U can choose the wrong magnetic order, or give one to a crystal that really has none."], "caution": "The crystal's structure or ground state is in some doubt; see the notes after the results.", "values": {"formation_energy_with_its_atom_put_in_its_element_eV": 3.71, "element_as": "Mn's fitted energy", "change_of_net_moment_muB": 3.0}, "structure": {"cell": {"a": 7.566, "c": 17.813}, "sites": [["La", "9d", 0.5, 0, 0.5], ["Mn", "3a", 0, 0, 0], ["Mn", "3b", 0, 0, 0.5], ["Sb", "9e", 0.5, 0, 0], ["O", "6c", 0, 0, 0.1131], ["O", "18h", 0.1312, 0.8688, 0.6852], ["O", "18h", 0.1472, 0.8528, 0.4415]], "relaxed_in": "r²SCAN+U (U = 1.7 eV on Mn)", "starting_structure": "a calculated one from the Materials Project"}, "ground_state": {"method": "r²SCAN+U", "program": "dft", "energy_above_hull_meV_per_atom": 0, "magnetic_order": "ferrimagnetic", "kind_of_order_is_decided_in_this_method": false}, "notes_on_the_results": {"notes": ["Of the sites that DFT relaxed, the cheapest is Mn1.", "Relaxing moves the nearest atoms: 2 O by 0.40 Å outwards. The distances that shorten by 0.4 Å or more, to under 3.6 Å, are 6 O–O from 3.98 to 3.53 Å.", "The crystal's gap in r²SCAN+U is 1.59 eV, and the vacancy leaves 2.0 empty states in it, about 0.5 eV above the valence band. Its filled levels lie up to about 0.2 eV above the valence band.", "If Mn's charge in the crystal is +2, as was assumed, its vacancy leaves two holes. A U can hold them on single atoms, so relaxations were started with them on chosen atoms, and with none chosen. In the lowest, they go mainly to 2 Mn at 5.3 Å from the empty site. The moment within those atoms' spheres is 3.5 μB, against 4.3 in the crystal. Of the three starts, one ended in that state. The start on 1 Mn at 5.3 Å and 1 Mn at 7.4 Å ended with them partly on 3 Mn at 5.3 Å, 0.05 eV higher. The start with none chosen ended with them partly on 3 Mn at 5.3 Å, 0.08 eV higher. No start put a hole on an anion. Other placements may be lower.", "A learned potential (PET-OMat) gave DFT its first guess. It finds the crystal itself ready to distort, which may be its own error, so it didn't look for other minima, and one may be lower. A further site was relaxed only with that potential, which puts Mn2 higher, though it can misrank them.", "A lower form may have been missed, in which two of the vacancy's anions bond and take up two of its holes. In our tests on cations' vacancies whose other minima hadn't been looked for either, starting DFT from such bonds found one in 10 of 19, from 0.1 to 3.4 eV lower.", "The remaining notes are on the crystal's structure and ground state.", "The magnetic order is undecided, since the lowest states are too close to rank with confidence."]}, "run_times": {"this_property": ["The learned potential PET-OMat, relaxations of a supercell with a vacancy (87 atoms, 2 defect positions): 1.9 min on 16 vCPUs (AMD EPYC).", "r²SCAN+U relaxation in a fixed cell, 4 runs (2×2×2 k-mesh, spin-polarised): from 38 s (87 atoms, 7 steps) to 7.0 min (87 atoms, 11 steps) on 16 vCPUs, summing to 12 min.", "r²SCAN+U single point (22 atoms, 32 k-points, spin-polarised): 25 s on 4 vCPUs (Intel Xeon).", "r²SCAN+U single point, 2 runs (spin-polarised): 14 s (22 atoms, 108 k-points) and 1.7 min (87 atoms, 3×3×3 k-mesh) on 16 vCPUs (Intel Xeon).", "Together these used 4.2 vCPU-hours.", "Its runs, timed or not, include those on the perfect crystal, but not any shared ones behind its element's energy."]}}